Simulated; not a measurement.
{"formula": "Ho(SeO3)Cl", "space_group": "Pnma", "property": "band gap", "method": {"name": "HSE06, without phonons or spin–orbit coupling", "program": "our DFT code"}, "notes": ["HSE06's band edges were sought on its k-mesh, at points where the ground state's bands lie at or near their edges, and where its own levels pointed to a narrower gap. So a place that symmetry doesn't fix is usually taken from those bands, and is only rough.", "Real 4f levels can lie within the gap, and absorb light below it.", "Coordinates of k are in the reciprocal axes of the conventional cell.", "The remaining notes are on the crystal's structure and ground state.", "Ho is calculated as trivalent, with its 4f electrons held in the core, so their moment and levels are left out. Its PAW file is pslibrary's, regenerated with an added f projector that was set by agreement with VASP."], "structure": {"cell": {"a": 7.267, "b": 6.902, "c": 8.751}, "sites": [["Ho", "4c", 0.1023, 0.25, 0.0386], ["Se", "4c", 0.211, 0.25, 0.6327], ["Cl", "4c", 0.4344, 0.25, 0.1851], ["O", "4c", 0.2502, 0.25, 0.821], ["O", "8d", 0.1402, 0.5725, 0.0692]], "relaxed_in": "r²SCAN", "starting_structure": "a measured one from the Crystallography Open Database"}, "values": {"band_gap_eV": 6.03, "gap_type": "indirect", "valence_top_at": "zone-boundary point k = (0.5, 0, 0)", "conduction_bottom_at": "near k = (0, 0.27, 0.25)", "least_direct_gap_eV": 6.11, "least_direct_gap_at": "near k = (0.38, 0.26, 0.08)"}, "ground_state": {"method": "r²SCAN", "program": "our DFT code", "energy_above_hull_meV_per_atom": 0, "band_gap_eV": 4.99, "magnetic_order_without_4f_moments": "none"}, "notes_on_the_results": {"on_the_method": {"known_error": "In our tests on 19 crystals other than halides to which it gave over 6 eV, HSE06 missed the measured gap, mostly an edge of absorption, by 0.65 eV on average, and was usually too narrow."}}, "run_times": {"this_property": ["Our DFT code, HSE06 single point with band energies (24 atoms, 3×3×3 k-mesh, bands at 9 k-points): 6.6 min on 16 vCPUs (AMD EPYC)."]}}